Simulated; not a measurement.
{"material": "GaN with La on 16.7% of the cation sites, as a (0001) film at -3% biaxial strain", "series": ["GaN with 8 X on cation sites, in a cell of 48 formula units, as a film at -3% strain: the element X changes", "Wurtzites with 8 La on cation sites, in a cell of 48 formula units, as a film at -3% strain: the host changes", "GaN with n La on cation sites, in a cell of 48 formula units, as a film at -3% strain: the number n changes", "GaN with 8 La on cation sites, in a cell of 48 formula units, as a film: the strain changes"], "method": "Plane-wave PAW DFT in our DFT code, with static nuclei, in a neutral periodic cell of 48 formula units, Ga40La8N48. Structures were searched with the learned potential PET-MAD, which also proposed the steps, and relaxed on r²SCAN+rVV10's forces at the k-point (¼, ¼, ¼). Values in r²SCAN, PBEsol and LDA are each relaxed again in that functional, on its own lattice, and HSE06's are single points on the r²SCAN+rVV10 structures. Energies, gaps and charges are taken on four k-points that include Γ, after a search for lower electronic states, which also tries spin in the main method, and in the others if the gap is narrow. A gap is between the last filled and the first empty level there, a defect's included. The smooth cutoff is centred at 570 eV, or 510 eV in HSE06. The film is a bulk cell with no surfaces, whose plane is held at this strain from the same composition's stress-free wurtzite phase (positive is tensile). Its height is free. The cations are in one fixed quasi-random arrangement. Coordinations are Hoppe's effective ones, with their weighted bond lengths. The dopants' and vacancies' sites aren't searched again in the reversed state, so it can differ in energy. Uniform reversal is a climbing elastic band on which the columns of atoms along c are held in step. The atoms are otherwise free. A barrier is its top over the starting state. That top wasn't tested for a second unstable direction, so a lower way may lie beside it. The polarisation is half the charge that a reversal moves along c, by Berry phases. Those phases, and the images' and the reversed state's energies, are at (¼, ¼, ¼). The steepest slope is the field along c at which the band's own path would run downhill throughout. Nothing is relaxed in a field, so it only estimates the intrinsic coercive field. Real films switch by nuclei and moving walls, at lower fields. The free path holds no atoms, and its barrier depends on the cell's size. It was searched with PET-MAD, on which its way between the saddles rests. The other methods have only the saddle that is highest in the main one.", "known_errors": ["The checks against measurements give mean differences, for r²SCAN+rVV10 unless another method is named. Our marks were set beforehand. A value's is in brackets, and changes between compositions or stresses have to be within 50% of their size, with 80% going the right way.", "The polarisation, against the remanent one of AlScN, AlBN, AlYN, AlGdN, GaScN and ZnMgO films: 7% off on 15 values (mark 10%); the changes are 37% off; 6 of 6 go the right way. This met our marks.", "The steepest slope of a uniform reversal's energy against its polarisation, in stress-free cells, against alloy films' coercive fields: 4.0 times as large on 9 values (mark 50%). This missed our marks. In clamped AlScN it's 6 times. Films switch by nuclei and moving walls.", "That slope's relative changes, against those of coercive fields: the changes are 39% off; 12 of 14 go the right way. This met our marks.", "Barriers have no measured values. Other dopants weren't checked, nor the effects of vacancies.", "VASP's r²SCAN+rVV10 differs by 1% on 6 barriers (of 228 meV per formula unit on average).", "In undoped crystals, on 24 barriers (of 409 meV per formula unit on average), the differences from the RPA are 3% for r²SCAN+rVV10, 4% for r²SCAN, 8% for PBEsol, 4% for LDA and 2% for HSE06.", "The free path is searched twice, the second time harder, and the lower sound one is kept. ", "Our DFT code warns that the Berry phases' mesh is coarse, but 2×2×4 k-points changed 7 polarisations by 0.2% at most.", "Another quasi-random arrangement of the dopants changed 12 uniform barriers by 4% on average, and 19 meV per formula unit at most."], "starting_state": {"r²SCAN+rVV10": {"a_A": 3.214, "c_A": 5.45, "c_over_a": 1.696, "mean_u": 0.3705, "least_and_most_buckling_of_a_column_A": [0.25, 0.87], "volume_per_cation_site_A3": 24.37, "by_element": {"Ga": {"coordination": 4.0, "bond_A": 1.941, "bader_charge_e": 1.64}, "La": {"coordination": 4.0, "bond_A": 2.321, "bader_charge_e": 1.83}, "N": {"coordination": 3.5, "bond_A": 1.954, "bader_charge_e": -1.67}}, "mean_stress_in_the_plane_GPa": -10.2}, "gap_eV": {"r²SCAN+rVV10": 1.64, "HSE06": 2.52}}, "uniform_reversal": {"by the layered hexagonal structure": {"motion": "Each buckled layer flattens, and buckles the other way.", "barrier_meV_per_formula_unit": {"r²SCAN+rVV10": 467.5, "r²SCAN": 439.6, "PBEsol": 441.0, "LDA": 467.0, "HSE06": 447.1}, "polarisation_uC_per_cm2": {"r²SCAN+rVV10": 133.6, "r²SCAN": 132.5, "PBEsol": 133.2, "LDA": 136.3}, "reversed_state's_energy_meV_per_formula_unit": {"r²SCAN+rVV10": 11.8, "r²SCAN": 11.5, "PBEsol": 10.6, "LDA": 11.6}, "no_field": "In r²SCAN+rVV10, r²SCAN, PBEsol and LDA the band takes another way, or is too irregular for one.", "r²SCAN+rVV10": {"anions'_mean_travel_against_the_cations_A": 1.414, "effective_charge_of_an_anion_over_that_travel_e": -2.88, "images": {"charge_switched_uC_per_cm2": [0.0, 0.7, 4.5, 18.2, 37.1, 56.6, 74.5, 91.6, 106.0, 105.7, 118.8, 130.5, 155.7, 169.6, 174.5, 192.9, 218.0, 245.9, 264.3, 267.3, 267.1, 267.3], "energy_meV_per_formula_unit": [0.0, 9.5, 50.5, 152.2, 281.5, 385.7, 442.3, 460.9, 464.0, 463.9, 467.9, 451.6, 425.1, 421.9, 403.5, 392.9, 329.9, 210.8, 96.4, 44.2, 18.3, 11.8], "largest_force_left_eV_per_A": 0.22}}, "top": {"r²SCAN+rVV10": {"a_A": 3.214, "c_A": 6.105, "c_over_a": 1.9, "mean_u": 0.4876, "least_and_most_buckling_of_a_column_A": [-0.02, 0.1], "volume_per_cation_site_A3": 27.3, "by_element": {"Ga": {"coordination": 3.3, "bond_A": 1.884, "bader_charge_e": 1.6}, "La": {"coordination": 3.7, "bond_A": 2.35, "bader_charge_e": 1.88}, "N": {"coordination": 2.8, "bond_A": 1.89, "bader_charge_e": -1.64}}, "mean_stress_in_the_plane_GPa": -6.3}, "gap_eV": {"r²SCAN+rVV10": 1.2, "HSE06": 1.94}}}}, "lowest_free_path_found": {"search": "PET-MAD relaxed 10 paths, towards 1 reversed state. The one that was kept, by its r²SCAN+rVV10 top, began as the route by the layered hexagonal structure, taken by single columns. It has 20 high summits in PET-MAD, of which r²SCAN+rVV10 refined 1.", "barrier_meV_per_formula_unit": {"r²SCAN+rVV10": 74.1, "r²SCAN": 70.3, "PBEsol": 69.2, "LDA": 73.4, "HSE06": 70.1}, "r²SCAN+rVV10": {"barrier_eV_per_cell": 3.56, "barrier_over_the_lowest_uniform_one": 0.16, "columns_at_the_top": {"under a fifth of the way": 2, "on their way": 1, "over four fifths of the way": 21}}, "top": {"r²SCAN+rVV10": {"a_A": 3.214, "c_A": 5.51, "c_over_a": 1.714, "mean_u": 0.6071, "least_and_most_buckling_of_a_column_A": [-0.93, 0.71], "volume_per_cation_site_A3": 24.64, "by_element": {"Ga": {"coordination": 3.9, "bond_A": 1.935, "bader_charge_e": 1.64}, "La": {"coordination": 4.0, "bond_A": 2.327, "bader_charge_e": 1.83}, "N": {"coordination": 3.5, "bond_A": 1.947, "bader_charge_e": -1.67}}, "mean_stress_in_the_plane_GPa": -10.8}, "gap_eV": {"r²SCAN+rVV10": 1.52, "HSE06": 2.4}}}, "changes": {"from": "GaN with La on 16.7% of the cation sites, as a (0001) film at 0% biaxial strain", "the barrier to uniform reversal by the layered hexagonal structure, in meV per formula unit": {"r²SCAN+rVV10": 18.6, "r²SCAN": 5.0, "PBEsol": 17.6, "LDA": 20.2, "HSE06": 2.7, "methods_agree_on_the_sign": "yes"}, "the barrier on the lowest free path found, in meV per formula unit": {"r²SCAN+rVV10": 4.1, "r²SCAN": 8.7, "PBEsol": 4.9, "LDA": 2.2, "HSE06": 12.4, "methods_agree_on_the_sign": "yes"}, "the polarisation that reverses by the layered hexagonal structure, in μC/cm²": {"r²SCAN+rVV10": 13.3, "r²SCAN": 12.9, "PBEsol": 13.4, "LDA": 14.1, "methods_agree_on_the_sign": "yes"}}, "r²SCAN+rVV10_structure_at_the_top_by_the_layered_hexagonal_structure": {"cell_A": [[9.641, 0.0, 0.0], [0.0, 11.132, 0.0], [0.0, 0.0, 12.21]], "fractional_positions": {"Ga": "0.9913 0.0052 0.9582; 0.1528 0.2430 0.9478; 0.0055 0.1753 0.2758; 0.1836 0.4073 0.1472; 0.0032 0.9801 0.5200; 0.1572 0.2496 0.5071; 0.9893 0.1655 0.6966; 0.1480 0.4089 0.7568; 0.9881 0.4971 0.9230; 0.1643 0.7610 0.9464; 0.0205 0.6942 0.1697; 0.1548 0.9406 0.1892; 0.0254 0.4950 0.5425; 0.1546 0.7286 0.4397; 0.9900 0.6663 0.7518; 0.1542 0.9285 0.7522; 0.3249 0.0115 0.9591; 0.4911 0.2672 0.9625; 0.3305 0.1769 0.2504; 0.5447 0.3819 0.1955; 0.5047 0.2436 0.5057; 0.3221 0.1477 0.6950; 0.3382 0.4988 0.9640; 0.4887 0.7548 0.9338; 0.4978 0.9329 0.2135; 0.5134 0.7333 0.4551; 0.4960 0.9215 0.7465; 0.8226 0.2656 0.9962; 0.6726 0.1622 0.3037; 0.6683 0.9774 0.4884; 0.8336 0.2400 0.4993; 0.6640 0.1530 0.7091; 0.8221 0.4133 0.6880; 0.6658 0.5024 0.9318; 0.8356 0.7499 0.9534; 0.8530 0.9158 0.2878; 0.6684 0.5001 0.5109; 0.8401 0.7354 0.5017; 0.6697 0.6780 0.7252; 0.8285 0.9115 0.7015", "La": "0.3334 0.9797 0.4604; 0.4623 0.4225 0.7090; 0.3338 0.6740 0.1769; 0.3345 0.4419 0.3708; 0.3125 0.7091 0.6567; 0.6564 0.9999 0.0208; 0.8977 0.4601 0.3139; 0.6843 0.6786 0.1853", "N": "0.0137 0.0098 0.2666; 0.1648 0.2618 0.2250; 0.0020 0.1497 0.5055; 0.1300 0.4011 0.4540; 0.9905 0.9990 0.6983; 0.1616 0.2436 0.7160; 0.9775 0.1718 0.9545; 0.1621 0.4124 0.9377; 0.0882 0.5409 0.2006; 0.1527 0.7984 0.1113; 0.9993 0.6410 0.4763; 0.1495 0.8726 0.5111; 0.9749 0.4921 0.7517; 0.1405 0.7638 0.7607; 0.9955 0.6651 0.9316; 0.1596 0.9391 0.9178; 0.3277 0.0103 0.2243; 0.5020 0.2460 0.2754; 0.3267 0.1876 0.4664; 0.5117 0.4107 0.4874; 0.3226 0.9829 0.6864; 0.4940 0.2169 0.6772; 0.3278 0.1774 0.9650; 0.4980 0.4222 0.9024; 0.3738 0.4548 0.1350; 0.5076 0.8103 0.1155; 0.3393 0.6839 0.3859; 0.5248 0.8775 0.5315; 0.2568 0.5186 0.6901; 0.5083 0.7513 0.7574; 0.3262 0.6635 0.9518; 0.4751 0.9260 0.9144; 0.6710 0.9931 0.2606; 0.8389 0.2526 0.2946; 0.6648 0.1473 0.4724; 0.8423 0.4135 0.5209; 0.6729 0.9939 0.7394; 0.8196 0.2445 0.6865; 0.6481 0.2082 0.0263; 0.8276 0.4268 0.9714; 0.6734 0.4888 0.2357; 0.8839 0.7510 0.2597; 0.6808 0.6531 0.4470; 0.8399 0.9039 0.4693; 0.6722 0.5178 0.6908; 0.8372 0.7465 0.6802; 0.6666 0.6695 0.9520; 0.8582 0.9018 0.0058"}}, "run_times": ["one route's r²SCAN+rVV10 relaxations and elastic bands in our DFT code, with starts and steps from PET-MAD (96 atoms): 4,310 s on 8 vCPUs (AMD EPYC).", "a search for paths with PET-MAD, and its r²SCAN+rVV10 saddles in our DFT code, 2 runs (96 atoms): 2,980 to 7,565 s each on 8 vCPUs (AMD EPYC, Intel Xeon).", "r²SCAN+rVV10 single points in our DFT code, with a search for lower electronic states and Bader charges (96 atoms): 577 s on 8 vCPUs (Intel Xeon).", "the phases, bands and saddle relaxed again in r²SCAN, in our DFT code, with steps from PET-MAD (96 atoms): 3,730 s on 8 vCPUs (Intel Xeon).", "r²SCAN single points in our DFT code, with a search for lower electronic states (96 atoms): 132 s on 8 vCPUs (AMD EPYC).", "the phases, bands and saddle relaxed again in PBEsol, in our DFT code, with steps from PET-MAD (96 atoms): 2,868 s on 8 vCPUs (Intel Xeon).", "PBEsol single points in our DFT code, with a search for lower electronic states (96 atoms): 321 s on 8 vCPUs (Intel Xeon).", "the phases, bands and saddle relaxed again in LDA, in our DFT code, with steps from PET-MAD (96 atoms): 3,401 s on 8 vCPUs (Intel Xeon).", "LDA single points in our DFT code, with a search for lower electronic states (96 atoms): 93 s on 8 vCPUs (AMD EPYC).", "HSE06 single points in our DFT code, with a search for lower electronic states (96 atoms): 4,606 s on 16 vCPUs (AMD EPYC 9755).", "r²SCAN+rVV10 single points in our DFT code, with a search for lower electronic states and Berry phases (96 atoms): 622 s on 8 vCPUs (AMD EPYC 9755).", "r²SCAN single points in our DFT code, with a search for lower electronic states and Berry phases (96 atoms): 548 s on 8 vCPUs (Intel Xeon).", "PBEsol single points in our DFT code, with a search for lower electronic states and Berry phases (96 atoms): 358 s on 8 vCPUs (Intel Xeon).", "LDA single points in our DFT code, with a search for lower electronic states and Berry phases (96 atoms): 377 s on 8 vCPUs (Intel Xeon)."]}